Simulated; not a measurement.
{"step": "Mo(NH3)P* → Mo(NH3)* + P*", "face": "β-Mo₂N(001)", "about": "Part of a network of reactions for the thermal atomic layer deposition of Mo2N on itself. The slab was cut from the crystal at rev-vdW-DF2's lattice (a = 4.244, c = 7.987 Å), and is 10.3 Å thick, with its lowest 67% of atoms held and Mo and N outermost. In rev-vdW-DF2 it had the lowest surface energy of 12 endings with the film's own formula, of 8 low-index faces that aren't polar, each in its smallest cell. In rev-vdW-DF2's tests of this slab with Cl, CO and an adatom, a finer k-mesh than the energies' moved an energy of adsorption by up to 0.03 eV (1.3%), a wider cell (where the site was the same) by 0.01 eV (0.4%), and more held layers by 0.01 eV (0.6%), where the percentages are of those energies' mean size. In rev-vdW-DF2 3.5% of the bulk crystal's phonon modes are imaginary, down to 125i cm⁻¹, so it may distort, though this slab didn't. By that functional's static energies this ending would take up more N wherever the film is stable, so a lone fragment here binds to a face that would probably be partly covered. Vibrations are taken on a rigid slab, so by the reduced mass the stretch of a bond to one of its N, other than H's, can be a quarter or more too low. The film is taken to be this form of the crystal, though it may grow in another, or be amorphous.", "method": "Plane-wave PAW DFT in our DFT code. rev-vdW-DF2 made the structures and vibrations, from starts that learned potentials proposed, and r²SCAN+rVV10, optB88-vdW and RPBE are single points on those structures. optB88-vdW is close kin to rev-vdW-DF2, so their agreement shows little, and RPBE has no dispersion, so it binds large fragments too weakly. A star marks what is adsorbed. Each fragment is alone in its cell on a clean face, where a film that grows is crowded and rough. Energies are electronic, with no zero-point energy unless they say so. The slab is Mo72N36, with its lowest 72 atoms held, in a cell of 1.08 nm² by 27.5 Å, with a dipole correction. Its k-mesh is 2×2 shifted for structures and 3×3 shifted for energies, which are extrapolated from a Gaussian smearing of 0.2 eV. Each energy had a search for lower electronic states. rev-vdW-DF2's also tested for a magnet, and the other methods have spin only where it found one. Wavenumbers are with the slab held still, so by the reduced mass the stretch of a bond to one of its atoms is too low, by up to about half where that atom is much the lighter. Reactants and products are each at their lowest found, and apart, from runs that aren't among those timed here. Atoms count as bonded within 1.22 times the sum of their covalent radii plus 0.1 Å, and hollows of different stacking aren't told apart.", "search": "The learned potential PET-MAD began 18 scans and 40 guesses with the bonds half made, and refined the lowest, which it also tried at 24 other places. Another learned potential climbed from 32 copies of the lowest tops. DFT tried 4 of the lowest paths, and a lower one may exist. Moves between sites and conformers are taken to be faster than the step. One calculator jumped between all these structures, which is the likely cause of any warning on its trajectory's energy.", "known_errors": ["Against 15 barriers of small molecules on Ru, Rh, Ir and NiAl, derived from measurements (three are those of functionals that match molecular beams, one of them RPBE), the mean absolute error was 0.41 eV (46% of the mean size) in rev-vdW-DF2, 0.50 (55%) in r²SCAN+rVV10, 0.35 (39%) in optB88-vdW and 0.16 (18%) in RPBE. On average rev-vdW-DF2 put the 7 from the gas 0.56 eV (77%) too low, the 5 splittings on the surface 0.29 eV (31%) too low and the 3 recombinations 0.28 eV (22%) too high. In rev-vdW-DF2, 29 differences between them of over 0.2 eV (0.87 on average) were 58% off, and 86% had the right sign. So rev-vdW-DF2 missed our pass mark (0.2 eV and 25%, with differences under 50% off and 85% right in sign). RPBE met it. Trends between faces are barely tested. No measured case had a halogen, a precursor or a large ligand, or was on Mo or a silicide.", "In all 26 whole reactions that were checked against tabulated enthalpies (of metal halides, carbonyls and RuO₄), all four methods put the way from the gaseous precursor to the film too far uphill, by a mean 1.6 to 1.9 eV a molecule (47% to 57% of the mean size). Their spread doesn't show this error, and how it's shared among the steps is unknown.", "A random 162 steps were searched again on PET-MAD alone, about three times as hard and from another seed. In rev-vdW-DF2 its top was over 0.1 eV lower (about 14% of a typical barrier) in 24, and that much higher in 11. Only 10 of the lower ones were converged saddles that lead to the products, and those were at most 0.5 eV lower.", "As a test of the program alone, VASP made r²SCAN+rVV10 single points on the same structures for 1099 steps of smaller fragments without spin. Its barriers differed from our DFT code's by a mean 0.004 eV (0.6% of their mean size), and by at most 0.03."], "outcome": "In DFT a rough band between a minimum of the reactants and one of the products showed no saddle above both, so the top is the highest minimum on it.", "top_above_the_reactants_eV": {"rev-vdW-DF2": 0.5, "r²SCAN+rVV10": 0.5, "optB88-vdW": 0.43, "RPBE": 0.47, "range": "0.07 eV, 15% of their mean size (0.07 eV without RPBE)"}, "reaction_energy_eV": {"rev-vdW-DF2": 0.1, "r²SCAN+rVV10": 0.22, "optB88-vdW": 0.11, "RPBE": 0.17, "range": "0.12 eV, 80% of their mean size (0.12 eV without RPBE)", "signs": "agree"}, "rates": {"about": "By transition-state theory, at kT/h over the highest in free energy of the top and the two sides, with no tunnelling, diffusion or count of equivalent paths. Where two fragments meet, a constant is per site, and is to be multiplied by both coverages. The adsorbate's atoms vibrate harmonically on a rigid slab, with imaginary modes and those under 50 cm⁻¹ raised to that, which understates the entropy of what is loosely bound.", "°C": [200, 300, 400], "forward": {"rev-vdW-DF2_zero_point_change_to_the_top_eV": -0.02, "rev-vdW-DF2_prefactor_over_the_top_at_300_°C_per_s": "1.1e+14", "log10_rate_constant_per_s": {"rev-vdW-DF2": [8.8, 9.8, 10.5], "r²SCAN+rVV10": [8.8, 9.8, 10.5], "optB88-vdW": [9.5, 10.4, 11.0], "RPBE": [9.1, 10.1, 10.8], "range": [0.7, 0.6, 0.5], "range_without_RPBE": [0.7, 0.6, 0.5]}}, "backward": {"rev-vdW-DF2_zero_point_change_to_the_top_eV": 0.0, "rev-vdW-DF2_prefactor_over_the_top_at_300_°C_per_s": "2.5e+13", "log10_rate_constant_per_s": {"rev-vdW-DF2": [9.1, 10.0, 10.5], "r²SCAN+rVV10": [10.4, 11.0, 11.4], "optB88-vdW": [9.9, 10.6, 11.1], "RPBE": [10.2, 10.8, 11.3], "range": [1.3, 1.0, 0.9], "range_without_RPBE": [1.3, 1.0, 0.9]}}}, "in_rev-vdW-DF2": {"apart": {"Mo(NH3)P*": "Mo to 3 Mo and 1 N; P to 4 Mo", "Mo(NH3)*": "Mo to 5 Mo", "P*": "P to 4 Mo"}, "along_the_path": {"before": {"eV_against_the_top_on_the_structures_mesh": 0.0, "parting_Mo1–P6_Å": 3.04, "bonded": "Mo to 4 Mo and 1 N; P to 4 Mo"}, "top": {"eV_against_the_top_on_the_structures_mesh": 0.0, "parting_Mo1–P6_Å": 3.04, "bonded": "Mo to 4 Mo and 1 N; P to 4 Mo"}, "after": {"eV_against_the_top_on_the_structures_mesh": -0.14, "parting_Mo1–P6_Å": 3.8, "bonded": "Mo to 3 Mo and 1 N; P to 4 Mo"}}, "at_the_top": {"bonds_to_the_slab_Å": {"Mo1–N(s)": [2.03], "Mo1–Mo(s)": [2.46, 2.7, 2.8, 3.05], "P6–Mo(s)": [2.49, 2.51, 2.6, 2.65]}, "own_bonds_Å": {"Mo1–N2": 2.25, "N2–H3": 1.03, "N2–H4": 1.02, "N2–H5": 1.02, "Mo1–P6": 3.04}, "bader_charge_e": -0.33, "bader_charges_e": {"Mo1": 0.42, "N2": -1.09, "H3": 0.39, "H4": 0.38, "H5": 0.39, "P6": -0.83}, "work_function_eV": {"clean": 4.15, "with_it": 2.99}, "d_band_centre_of_the_bonded_atoms_when_clean_eV": -0.3, "largest_move_of_a_slab_atom_Å": 0.5, "wavenumbers_cm-1": "32 43 57 77 92 166 226 238 268 377 515 544 1166 1585 1590 3329 3426 3436", "structure_Å": "Mo1 0.00 0.00 1.50; N2 -0.53 0.33 3.66; H3 -1.56 0.39 3.69; H4 -0.24 -0.43 4.28; H5 -0.17 1.21 4.03; P6 0.30 -3.02 1.30; Mo(s) 1.75 -1.73 -0.30; Mo(s) -1.22 1.29 -0.21; N(s) 0.35 -0.24 -0.49; Mo(s) -1.22 -1.73 -0.18; Mo(s) 1.76 1.36 -0.20; Mo(s) -1.14 -4.59 -0.26; Mo(s) 1.71 -4.57 -0.24"}}, "run_times": ["a search for a fragment's poses with the learned potential PET-MAD (114 atoms): 1,333 s on 16 vCPUs (Intel Xeon).", "a search for a step's saddles with the learned potential PET-MAD (114 atoms): 2,344 s on 16 vCPUs (AMD EPYC).", "rev-vdW-DF2 search for a saddle and its ends in our DFT code, with the learned potential PET-MAD choosing the steps, 2 runs (114 atoms): 856 to 3,522 s each on 16 vCPUs (Intel Xeon).", "rev-vdW-DF2 relaxation of a slab in our DFT code (108 atoms): 56 s on 16 vCPUs (AMD EPYC).", "rev-vdW-DF2 single point on a slab in our DFT code, with a search for lower electronic states, 3 runs (108 to 114 atoms): 31 to 1,691 s each on 16 vCPUs (AMD EPYC, Intel Xeon).", "r²SCAN+rVV10 single point on a slab in our DFT code, with a search for lower electronic states, 2 runs (108 to 114 atoms): 227 to 229 s each on 16 vCPUs (AMD EPYC).", "optB88-vdW single point on a slab in our DFT code, with a search for lower electronic states, 2 runs (108 to 114 atoms): 74 to 95 s each on 16 vCPUs (AMD EPYC, Intel Xeon).", "RPBE single point on a slab in our DFT code, with a search for lower electronic states, 2 runs (108 to 114 atoms): 62 to 122 s each on 16 vCPUs (AMD EPYC, Intel Xeon).", "searches for saddles and their ends with a learned potential, and not DFT (114 atoms): 27 s on one shared H100.", "rev-vdW-DF2 force constants of an adsorbate by finite differences in our DFT code (114 atoms): 2,078 s on 16 vCPUs (Intel Xeon)."]}